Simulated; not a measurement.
{"formula": "TeO3", "space_group": "Pnna", "property": "surface energy and band edges", "of": {"face": "(1 0 0)", "termination": "2 O, with O at 0.92 Å beneath it as cut"}, "method": {"name": "r²SCAN on a slab, with HSE06 for the band edges that are marked so", "program": "dft", "known_error": "In our tests on ten faces, ionisation energies were on average 0.4 eV off in HSE06 and 0.8 in r²SCAN, and up to 1.1 and 1.7 too low (MgO), and seven faces' affinities 0.3 and 0.4 eV off on average, and up to 0.9 and 1.2; the surface energy is untested."}, "notes": ["The band edges are the crystal's own, and leave out the face's states in the gap.", "The cut isn't flat, but goes round some atoms.", "The cut breaks 9.9 Te–O (1.97 Å) bonds per nm², for the two new faces together.", "The slab is bare and stoichiometric. A learned potential (PET-OMat) chose its cut and starting positions, from which r²SCAN relaxed it, with its middle held. A reconstruction may have been missed.", "The values leave out spin–orbit coupling.", "The remaining notes are on the crystal's structure and ground state.", "The gap in r²SCAN is typically 20 to 30% too narrow, by our tests."], "values": {"surface_energy_J_per_m2": 1.09, "ionisation_energy_eV": 10.19, "electron_affinity_eV": 7.99, "ionisation_energy_hse06_eV": 11.18, "electron_affinity_hse06_eV": 7.87, "gap_at_face_eV": 1.62, "filled_surface_states_above_valence_top_eV": 0.58, "tensile_surface_stress_averaged_over_directions_N_per_m": -0.7, "outer_atoms_move_out_from_slab_middle_A": {"O": -0.02}}, "structure": {"cell": {"a": 5.141, "b": 4.819, "c": 8.363}, "sites": [["Te", "4c", 0.25, 0, 0.0925], ["O", "4d", 0.1136, 0.25, 0.25], ["O", "8e", 0.065, 0.2133, 0.9266]], "relaxed_in": "r²SCAN", "starting_structure": "a calculated one from the Alexandria database", "slab": {"atoms": 64, "thickness_A": 20.6, "surface_cell": {"a": 4.82, "b": 8.36, "gamma": 90.0}}}, "ground_state": {"method": "r²SCAN", "program": "dft", "energy_above_hull_meV_per_atom": 42, "magnetic_order": "none"}, "notes_on_the_results": {"notes": ["The remaining notes are on the crystal's structure and ground state.", "The crystal lies 42 meV per atom above another structure of this formula, a measured one (COD 7035629) in space group R-3c."]}, "run_times": {"this_property": ["The learned potential PET-OMat, first guess at the structure, which DFT may not use (16 atoms): 10 s on 4 vCPUs (AMD EPYC).", "The learned potential PET-OMat, screening and relaxations of candidate slabs, 3 runs (at most 128 atoms): from 84 s (1 face) to 10 min (13 faces) on 16 vCPUs (Intel Xeon), summing to 14 min.", "r²SCAN single point, 9 runs: from 12 s (32 atoms, 20 k-points, cell with vacuum) to 12 min (80 atoms, 77 k-points, cell with vacuum) on 16 vCPUs, summing to 15 min.", "r²SCAN single point, 6 runs: from 12 s (16 atoms, 60 k-points) to 57 s (48 atoms, 6 k-points, cell with vacuum) on 4 vCPUs (Intel Xeon), summing to 2.9 min.", "r²SCAN relaxation in a fixed cell, 6 runs (cell with vacuum): from 13 s (64 atoms, 8 k-points, 4 steps) to 56 s (48 atoms, 16 k-points, 8 steps) on 16 vCPUs, summing to 3.0 min.", "r²SCAN single point with band energies, 3 runs (cell with vacuum): from 40 s (64 atoms, 15 k-points, bands at 29 k-points) to 2.8 min (80 atoms, 12 k-points, bands at 29 k-points) on 16 vCPUs, summing to 4.7 min.", "r²SCAN single point with band energies, 2 runs (16 atoms, bands at 1 k-point): 14 s (54 k-points) and 15 s (75 k-points) on 4 vCPUs (Intel Xeon).", "HSE06 single point, 4 runs: from 10 s (16 atoms, 75 k-points) to 81 s (48 atoms, 6 k-points, cell with vacuum) on 16 vCPUs, summing to 2.9 min.", "Together these used 11 vCPU-hours.", "These runs were for 4 cuts of its faces together."]}}